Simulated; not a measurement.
{"step": "CH3N(CH3)CH2CHN(CH3)CH3* → CH3N(CH3)CH2CHN(CH2)CH3* + H*", "face": "NiSi₂(111)", "about": "Part of a network of reactions for the thermal atomic layer deposition of NiSi2 on itself. The slab was cut from the crystal at rev-vdW-DF2's lattice (a = 5.437 Å), and is 10.9 Å thick, with its lowest 50% of atoms held and Si outermost. In rev-vdW-DF2 it had the lowest surface energy of 18 endings of 9 low-index faces that aren't polar, each in its smallest cell, at chemical potentials midway between those of the film's equilibria with its two neighbouring solids. In rev-vdW-DF2's tests of this slab with Cl, CO and an adatom, a finer k-mesh than the energies' moved an energy of adsorption by up to 0.02 eV (2.5%), a wider cell (where the site was the same) by 0.009 eV (1.1%), and more held layers by 0.01 eV (1.2%), where the percentages are of those energies' mean size.", "method": "Plane-wave PAW DFT in our DFT code. rev-vdW-DF2 made the structures and vibrations, from starts that learned potentials proposed, and r²SCAN+rVV10, optB88-vdW and RPBE are single points on those structures. optB88-vdW is close kin to rev-vdW-DF2, so their agreement shows little, and RPBE has no dispersion, so it binds large fragments too weakly. A star marks what is adsorbed. Each fragment is alone in its cell on a clean face, where a film that grows is crowded and rough. Energies are electronic, with no zero-point energy unless they say so. The slab is Ni36Si72, with its lowest 54 atoms held, in a cell of 1.15 nm² by 30 Å, with a dipole correction. Its k-mesh is 2×2 shifted for structures and 3×3 shifted for energies, which are extrapolated from a Gaussian smearing of 0.2 eV. Each energy had a search for lower electronic states. rev-vdW-DF2's also tested for a magnet, and the other methods have spin only where it found one. Wavenumbers are with the slab held still, so by the reduced mass the stretch of a bond to one of its atoms is too low, by up to about half where that atom is much the lighter. Reactants and products are each at their lowest found, and apart, from runs that aren't among those timed here. Atoms count as bonded within 1.22 times the sum of their covalent radii plus 0.1 Å, and hollows of different stacking aren't told apart.", "search": "The learned potential PET-MAD began 18 scans and 40 guesses with the bonds half made, and refined the lowest, which it also tried at 24 other places. Another learned potential climbed from 32 copies of the lowest tops. DFT tried 2 of the lowest paths, and a lower one may exist. Moves between sites and conformers are taken to be faster than the step. One calculator jumped between all these structures, which is the likely cause of any warning on its trajectory's energy.", "known_errors": ["Against 15 barriers of small molecules on Ru, Rh, Ir and NiAl, derived from measurements (three are those of functionals that match molecular beams, one of them RPBE), the mean absolute error was 0.41 eV (46% of the mean size) in rev-vdW-DF2, 0.50 (55%) in r²SCAN+rVV10, 0.35 (39%) in optB88-vdW and 0.16 (18%) in RPBE. On average rev-vdW-DF2 put the 7 from the gas 0.56 eV (77%) too low, the 5 splittings on the surface 0.29 eV (31%) too low and the 3 recombinations 0.28 eV (22%) too high. In rev-vdW-DF2, 29 differences between them of over 0.2 eV (0.87 on average) were 58% off, and 86% had the right sign. So rev-vdW-DF2 missed our pass mark (0.2 eV and 25%, with differences under 50% off and 85% right in sign). RPBE met it. Trends between faces are barely tested. No measured case had a halogen, a precursor or a large ligand, or was on Mo or a silicide.", "A random 162 steps were searched again on PET-MAD alone, about three times as hard and from another seed. In rev-vdW-DF2 its top was over 0.1 eV lower (about 14% of a typical barrier) in 24, and that much higher in 11. Only 10 of the lower ones were converged saddles that lead to the products, and those were at most 0.5 eV lower.", "As a test of the program alone, VASP made r²SCAN+rVV10 single points on the same structures for 1099 steps of smaller fragments without spin. Its barriers differed from our DFT code's by a mean 0.004 eV (0.6% of their mean size), and by at most 0.03."], "outcome": "The top is a saddle that was converged on DFT's forces, with a negative curvature along its mode. DFT relaxations from its two sides gave the structures before and after it. Those could stop at 0.05 eV/Å, so either may be a shelf and no true minimum.", "top_above_the_reactants_eV": {"rev-vdW-DF2": 1.05, "r²SCAN+rVV10": 1.09, "optB88-vdW": 1.07, "RPBE": 1.11, "range": "0.06 eV, 6% of their mean size (0.04 eV without RPBE)"}, "reaction_energy_eV": {"rev-vdW-DF2": 0.22, "r²SCAN+rVV10": 0.16, "optB88-vdW": 0.17, "RPBE": 0.14, "range": "0.08 eV, 46% of their mean size (0.06 eV without RPBE)", "signs": "agree"}, "rates": {"about": "By transition-state theory, at kT/h over the highest in free energy of the top and the two sides, with no tunnelling, diffusion or count of equivalent paths. Where two fragments meet, a constant is per site, and is to be multiplied by both coverages. The adsorbate's atoms vibrate harmonically on a rigid slab, with imaginary modes and those under 50 cm⁻¹ raised to that, which understates the entropy of what is loosely bound.", "°C": [200, 300, 400], "forward": {"rev-vdW-DF2_zero_point_change_to_the_top_eV": -0.16, "rev-vdW-DF2_prefactor_over_the_top_at_300_°C_per_s": "3.8e+12", "log10_rate_constant_per_s": {"rev-vdW-DF2": [3.1, 4.8, 6.0], "r²SCAN+rVV10": [2.6, 4.4, 5.7], "optB88-vdW": [2.9, 4.6, 5.8], "RPBE": [2.4, 4.2, 5.5], "range": [0.7, 0.6, 0.5], "range_without_RPBE": [0.5, 0.4, 0.3]}}, "backward": {"rev-vdW-DF2_zero_point_change_to_the_top_eV": -0.02, "rev-vdW-DF2_prefactor_over_the_top_at_300_°C_per_s": "2.9e+12", "log10_rate_constant_per_s": {"rev-vdW-DF2": [3.8, 5.3, 6.4], "r²SCAN+rVV10": [2.8, 4.5, 5.7], "optB88-vdW": [3.1, 4.8, 5.9], "RPBE": [2.4, 4.2, 5.4], "range": [1.4, 1.1, 1.0], "range_without_RPBE": [1.0, 0.8, 0.7]}}}, "in_rev-vdW-DF2": {"apart": {"CH3N(CH3)CH2CHN(CH3)CH3*": "C to 1 Si; N to 1 Si", "CH3N(CH3)CH2CHN(CH2)CH3*": "C to 1 Si (×2)", "H*": "H to 1 Si"}, "along_the_path": {"before": {"eV_against_the_top_on_the_structures_mesh": -1.05, "parting_C6–H9_Å": 1.11, "bonded": "C to 1 Si; N to 1 Si"}, "top": {"eV_against_the_top_on_the_structures_mesh": 0.0, "parting_C6–H9_Å": 1.87, "bonded": "H to 1 Si; C to 1 Si; N to 1 Si"}, "after": {"eV_against_the_top_on_the_structures_mesh": -0.12, "parting_C6–H9_Å": 2.69, "bonded": "H to 1 Si; C to 1 Si; N to 1 Si"}}, "at_the_top": {"bonds_to_the_slab_Å": {"H9–Si(s)": [1.58], "C10–Si(s)": [2.02], "N15–Si(s)": [2.17]}, "own_bonds_Å": {"C1–N5": 1.46, "N5–C6": 1.33, "N5–C10": 1.47, "C10–C12": 1.54, "C12–N15": 1.5, "N15–C16": 1.49, "N15–C20": 1.48}, "bader_charge_e": -0.72, "bader_charges_e": {"C1": 0.32, "N5": -1.11, "C6": 0.49, "C10": -0.18, "C12": 0.27, "N15": -1.05, "C16": 0.27, "C20": 0.28}, "work_function_eV": {"clean": 4.74, "with_it": 2.83}, "largest_move_of_a_slab_atom_Å": 0.12, "wavenumbers_cm-1": "449i 74 88 95 130 161 162 172 210 226 246 266 302 314 318 381 428 453 508 515 538 622 718 800 835 850 926 942 983 1006 1029 1075 1077 1084 1106 1151 1159 1213 1243 1286 1308 1357 1378 1384 1405 1407 1415 1417 1431 1432 1442 1445 1454 1496 1560 2837 2875 2882 2908 2915 2966 2974 2990 2996 3015 3027 3051 3059 3177", "structure_Å": "C1 0.00 0.00 3.14; H2 0.25 -0.61 2.25; H3 0.85 -0.01 3.84; H4 -0.89 -0.42 3.62; N5 -0.27 1.37 2.72; C6 -1.49 1.88 2.84; H7 -1.66 2.92 2.55; H8 -2.18 1.39 3.52; H9 -2.76 1.44 1.54; C10 0.82 2.00 1.97; H11 1.74 1.49 2.27; C12 0.87 3.50 2.36; H13 0.06 4.05 1.86; H14 0.68 3.55 3.46; N15 2.12 4.29 2.11; C16 1.92 5.62 2.74; H17 2.78 6.26 2.50; H18 1.01 6.09 2.33; H19 1.82 5.51 3.84; C20 3.32 3.66 2.70; H21 3.17 3.49 3.78; H22 3.53 2.71 2.18; H23 4.18 4.33 2.54; Si(s) -3.19 1.49 0.02; Si(s) 0.64 1.59 0.00; Si(s) 2.48 4.73 0.02"}}, "run_times": ["a search for a fragment's poses with the learned potential PET-MAD (131 atoms): 1,468 s on 16 vCPUs (Intel Xeon).", "a search for a step's saddles with the learned potential PET-MAD (131 atoms): 2,108 s on 16 vCPUs (AMD EPYC).", "rev-vdW-DF2 search for a saddle and its ends in our DFT code, with the learned potential PET-MAD choosing the steps (131 atoms): 1,061 s on 16 vCPUs (Intel Xeon).", "rev-vdW-DF2 relaxation of a slab in our DFT code (108 atoms): 33 s on 16 vCPUs (AMD EPYC).", "rev-vdW-DF2 single point on a slab in our DFT code, with a search for lower electronic states, 3 runs (108 to 131 atoms): 26 to 848 s each on 16 vCPUs (AMD EPYC, Intel Xeon).", "r²SCAN+rVV10 single point on a slab in our DFT code, with a search for lower electronic states, 2 runs (108 to 131 atoms): 154 to 216 s each on 16 vCPUs (AMD EPYC).", "optB88-vdW single point on a slab in our DFT code, with a search for lower electronic states, 2 runs (108 to 131 atoms): 47 to 66 s each on 16 vCPUs (AMD EPYC).", "RPBE single point on a slab in our DFT code, with a search for lower electronic states, 2 runs (108 to 131 atoms): 34 to 99 s each on 16 vCPUs (AMD EPYC, Intel Xeon).", "searches for saddles and their ends with a learned potential, and not DFT (131 atoms): 23 s on one shared H100.", "rev-vdW-DF2 force constants of an adsorbate by finite differences in our DFT code, 4 runs (131 atoms): 584 to 1,773 s each on 16 vCPUs (AMD EPYC, Intel Xeon)."]}